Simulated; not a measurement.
{"formula": "Ca2Pt4Al3Si", "space_group": "P-4m2", "property": "Bader charges", "method": {"name": "r²SCAN, with Bader's analysis of the density", "program": "our DFT code", "known_error": "In our tests on over 100 crystals, our DFT code's and VASP's mean charges of an element differed by 0.01 e in the median, and by about 0.3 e at most, in perchlorates, where our DFT code's match a calculation with all the electrons."}, "notes": ["Sites are numbered by element in the order of the structure's list, and are given only where an element's atoms differ by 0.05 e or more.", "A Bader charge is not an oxidation state: in a salt it's usually smaller, and in an alloy it also counts how the atoms share the space.", "Our own script averages the atoms' charges, and gives any maximum of the density on a bond between two like atoms of a non-metal or metalloid to those atoms.", "Electrons between the atoms, as in an electride, count as an atom's unless the density has a maximum there.", "The values leave out spin–orbit coupling."], "values": {"mean_charges_e": {"Ca": 1.44, "Pt": -2.32, "Al": 1.91, "Si": 0.66}, "charges_of_unlike_sites_e": {"Pt1": -1.85, "Pt2": -1.86, "Pt3": -2.78, "Al1": 1.98, "Al2": 1.88}, "mean_basin_volumes_Å3": {"Ca": 13.2, "Pt": 30.1, "Al": 7.0, "Si": 13.9}}, "structure": {"cell": {"a": 4.173, "c": 10.439}, "sites": [["Ca", "2g", 0, 0.5, 0.256], ["Pt", "1a", 0, 0, 0], ["Pt", "1b", 0.5, 0.5, 0], ["Pt", "2g", 0, 0.5, 0.6285], ["Al", "1c", 0.5, 0.5, 0.5], ["Al", "2g", 0, 0.5, 0.8666], ["Si", "1d", 0, 0, 0.5]], "relaxed_in": "r²SCAN", "starting_structure": "a calculated one from the Alexandria database"}, "ground_state": {"method": "r²SCAN", "program": "our DFT code", "energy_above_hull_meV_per_atom": 32, "magnetic_order": "none"}, "run_times": {"this_property": ["Our DFT code, r²SCAN single point with Bader charges (10 atoms, 486 k-points): 29 s on 4 vCPUs (AMD EPYC)."]}}